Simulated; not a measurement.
{"formula": "Mg3Se2S", "space_group": "Immm", "property": "relaxed structure and formation energy", "method": {"name": "r²SCAN", "program": "dft", "known_error": "On compounds other than oxides and halides in our tests, it missed measured formation enthalpies by 0.06 eV per atom and volumes by 1.6% on average. Its competing phases and elements may have used one too. Put on one zero, their energies agreed within 0.13 meV per atom in nine of ten, but about one magnetic run in fifty ended in another state."}, "notes": ["A learned potential took the relaxation's first steps, and DFT finished it. No distortion of lower symmetry was looked for, except any that an order of spins or orbitals brings, so the crystal may be unstable against one.", "The hull is built from a list of measured and predicted phases of these elements, in the same method. Most of those were relaxed by a learned potential and then loosely by DFT, which in a few left the potential's cell as it was.", "A label such as Mg1 counts that element's sites, in the structure's order.", "The formation energy is relative to hcp Mg, trigonal Se and orthorhombic S₈.", "The gap in r²SCAN is typically 20 to 30% too narrow, by our tests."], "values": {"formation_energy_eV_per_atom": -1.523, "energy_above_hull_meV_per_atom": 18, "cohesive_energy_eV_per_atom": 3.71, "band_gap_eV": 2.68, "gap_is_direct": false, "least_direct_gap_eV": 2.69, "density_g_per_cm3": 3.73, "volume_Å3_per_atom": 19.53, "magnetic_order": "none", "dimensions_of_bonding": 3, "is_polar": false, "nearest_neighbours_Å": {"Mg–S": 2.62, "Mg–Se": 2.7}, "neighbours": {"Mg1": "2 S at 2.70 Å and 4 Se at 2.70 Å [MgS₂Se₄ octahedron]", "Mg2": "2 S at 2.62 Å and 4 Se (2 at 2.70 and 2 at 2.76 Å) [MgS₂Se₄ octahedron]", "Se": "6 Mg (4 at 2.70 and 2 at 2.76 Å)", "S": "6 Mg (4 at 2.62 and 2 at 2.70 Å)"}, "shortest_distances_of_other_pairs_Å": {"Mg–Mg": 3.62}, "lowest_mixture_of_other_formulas": [{"formula": "MgSe", "space_group": "P6_3mc", "share_of_atoms": 0.667, "formation_energy_eV_per_atom": -1.473, "structure_is_from": "the Materials Project"}, {"formula": "MgS", "space_group": "Fm-3m", "share_of_atoms": 0.333, "formation_energy_eV_per_atom": -1.677, "structure_is_from": "the Materials Project"}], "energy_above_that_mixture_meV_per_atom": 18}, "structure": {"cell": {"a": 3.803, "b": 5.39, "c": 11.43}, "sites": [["Mg", "2a", 0, 0, 0], ["Mg", "4i", 0, 0, 0.3417], ["Se", "4j", 0.5, 0, 0.1672], ["S", "2d", 0.5, 0, 0.5]], "relaxed_in": "r²SCAN", "before_relaxation": {"source": "a calculated one from the Alexandria database", "space_group": "Immm", "cell": {"a": 3.824, "b": 5.422, "c": 11.505}, "sites": [["Mg", "2a", 0, 0, 0], ["Mg", "4i", 0, 0, 0.3425], ["Se", "4j", 0.5, 0, 0.1675], ["S", "2d", 0.5, 0, 0.5]]}}, "notes_on_the_results": {"notes": ["Through its 4 Se and 2 S, each Mg shares edges with 12 Mg, and corners with 6 Mg (Mg–S/Se–Mg 176 to 180°).", "The MgSe in the mixture lies 11 meV per atom below a measured form, which is in space group Fm-3m (COD 9008673).", "Another structure of this formula, one from Alexandria in space group Cc, is level with the crystal, and its volume is about 29% larger.", "No moments survive from a start with parallel spins.", "The band gap is indirect, from a point near k = (0, 0, 0.5) to the zone-boundary point k = (0.5, 0, 0.5). The least direct gap lies at the zone-boundary point k = (0, 0, 1). Here k is in the reciprocal axes of the conventional cell."]}, "run_times": {"relaxation_and_ground_state": ["The learned potential PET-MAD, first guess at the structure, which DFT may not use (6 atoms): 16 s on 4 vCPUs (AMD EPYC).", "r²SCAN single point, 2 runs (6 atoms): 6 s (72 k-points, spin-polarised) and 7 s (320 k-points) on 4 vCPUs (AMD EPYC).", "r²SCAN relaxation (6 atoms, 72 k-points, 4 steps): 7 s on 4 vCPUs (AMD EPYC).", "r²SCAN single point with band energies, 2 runs (6 atoms, 72 k-points): 5 s (bands at 21 k-points) and 8 s (bands at 108 k-points) on 4 vCPUs (AMD EPYC).", "Together these used 3.3 vCPU-minutes."]}}